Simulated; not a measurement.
{"formula": "CsTaH2Cl8", "space_group": "P-1", "property": "spin–orbit splittings at the band edges", "method": {"name": "r²SCAN with spin–orbit coupling", "program": "dft", "known_error": "In our tests on 11 semiconductors with no atom heavier than tellurium, r²SCAN's split-off energies were typically 5% under the measured ones (in Carrier and Wei, arXiv:cond-mat/0403409), while its gaps are usually too narrow, and its spin splittings have had only one test against measurement (Sakano et al., arXiv:1205.3005)."}, "notes": ["The bands, and so the gap, were made self-consistent with spin–orbit coupling, with no atom moved.", "The crystal has an inversion, which with time reversal keeps every level twofold, so no band's spins are split.", "Coordinates of k are in the reciprocal axes of the conventional cell.", "The remaining notes are on the crystal's structure and ground state.", "The gap of a halide in r²SCAN+rVV10 is typically 25 to 35% too narrow, by our tests."], "caution": "The crystal's structure or ground state is in some doubt; see the notes after the results.", "structure": {"cell": {"a": 6.305, "b": 6.251, "c": 8.848, "alpha": 90.89, "beta": 61.19, "gamma": 81.37}, "sites": [["Cs", "1a", 0, 0, 0], ["Ta", "1b", 0, 0, 0.5], ["H", "2i", 0.5431, 0.6053, 0.275], ["Cl", "2i", 0.008, 0.301, 0.6577], ["Cl", "2i", 0.307, 0.1053, 0.2422], ["Cl", "2i", 0.3069, 0.787, 0.5444], ["Cl", "2i", 0.3298, 0.4498, 0.8911]], "relaxed_in": "r²SCAN+rVV10", "starting_structure": "a calculated one from the Alexandria database"}, "values": {"r²SCAN_gap_without_the_coupling_eV": 3.11, "r²SCAN_gap_with_the_coupling_eV": 3.04, "valence_top_at": "near k = (0.17, −0.4, 0.54)", "conduction_bottom_at": "zone-boundary point k = (0.5, 0.5, 0)", "valence_spin_splitting_meV": 0, "valence_spin_splitting_coefficient_α_eV_Å": 0, "conduction_spin_splitting_meV": 0, "conduction_spin_splitting_coefficient_α_eV_Å": 0}, "ground_state": {"method": "r²SCAN+rVV10", "program": "dft", "energy_above_hull_meV_per_atom": 10, "magnetic_order": "none"}, "notes_on_the_results": {"notes": ["Without the coupling, the conduction edge at the zone-boundary point k = (0.5, 0.5, 0) has three levels within 368 meV. With it, the second pair of levels there lies 253 meV higher than the first, and the third 571 meV higher. The closest fit to one threefold level has a split-off energy of 365 meV, with the reverse of the coupling's sign in p orbitals. That doesn't count as a value, since levels so far apart may be unrelated, and fit by chance.", "Without the coupling, the valence edge isn't a threefold level that lies clear of the other bands, so it gets no split-off energy.", "The remaining notes are on the crystal's structure and ground state.", "The crystal's relaxation moved far from the starting structure.", "The crystal's strongest bonds, judged by their lengths, formed layers before its relaxation, and now form a three-dimensional network."]}, "run_times": {"this_property": ["r²SCAN single point (12 atoms, 45 k-points): 9 s on 4 vCPUs (AMD EPYC).", "r²SCAN single point (12 atoms, 144 k-points): 10 s on 16 vCPUs (Intel Xeon).", "r²SCAN single point with band energies, 2 runs (12 atoms, 45 k-points): 7 s (bands at 145 k-points) and 7 s (bands at 53 k-points) on 16 vCPUs (Intel Xeon).", "r²SCAN single point with band energies (12 atoms, 45 k-points, bands at 30 k-points): 10 s on 4 vCPUs (AMD EPYC).", "r²SCAN+SOC single point with band energies (12 atoms, 45 k-points, with a search for the band edges over many further k-points): 9 s on 16 vCPUs (AMD EPYC).", "Together these used 10 vCPU-minutes."]}}